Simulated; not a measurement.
{"series": "Wet etching of SiH₂(OH)–Ge(GeH₃)₃, with 3 further water molecules", "what_changes": "the etchant", "about": "These values are gathered from the members' own records, and the series may have further members that aren't given here. A pair of members is compared in the methods that have both. The methods disagree on it if two put it in opposite orders, each by more than any stated margin, and it's otherwise too close to tell if one is within that margin. Signs are counted likewise. A percentage is null where the mean size is within the margin. Agreement between methods doesn't show that they're right.", "quantities": [{"quantity": "the free-energy barrier at 25 °C, in kJ/mol, as the largest rise from the separate reactants, their complex or an intermediate", "methods_and_checks": ["Each cluster is a free molecule, whose name gives the bond that breaks after a dash, or as atoms 1 and 2 of its SMILES, and one step's rate isn't a film's etch rate. The functionals' values are def2-TZVPD single points by PySCF 2.15.1, in SMD water unless another continuum is named, on B3LYP-D4's structures, which a learned potential proposed, and with B3LYP-D4's vibrations. Any CCSD(T) is Psi4 1.11's DLPNO, with MP2's correction to the basis limit and ωB97M-V's solvation. The separate reactants are the cluster alone, and the etchant with its waters, each at 1 mol/L but for water, which is pure. Every method's barrier is along the path whose top is the lowest found by ωB97M-V, though it may start from a minimum beside that path, and every method's highest free energy is on that same path, which needn't be the lowest by the other methods. These calculations missed their check against measurements. ωB97M-V's barriers are 13 kJ/mol (17%) off on average for molecules in water, and order 49 of 53 clearly different pairs rightly, but its differences are about as far off as the measured ones are large. Against films' etch rates it's 27 kJ/mol (30%) off for Si, Ge and their compounds, and 44 (54%) too low for metals' oxides. It orders only 24 of 35 clear pairs of films rightly, and wrongly makes nitride faster than silica in dilute HF, and Ge slower than Si in H₂O₂.", {"for": ["OH⁻"], "about": "Water's own path also runs in such a bath, so a barrier above water's doesn't mean that this etchant slows the step."}, {"for": ["H₂O₂, as an oxidant", "HO₂⁻, as an oxidant", "peracetic acid, as an oxidant"], "about": "In our oxidations by peroxides, ωB97M-V is on average 14 kJ/mol (about 12% of the barrier) above CCSD(T) at 100 highest saddles whose O–O is over 1.7 Å, by up to 49, but on average level with it at 292 shorter ones. So a barrier with a long O–O is probably too high, and its choice between two mechanisms with unlike O–O lengths is unreliable."}, {"for": ["H₂O₂, as an oxidant", "HO₂⁻, as an oxidant", "peracetic acid, as an oxidant"], "about": "The products' complex is the lowest oxidised form that was found, which may lie further steps beyond the last saddle."}], "members": [{"member": "water", "note": "Direct.", "ωB97M-V": 66.0, "PBE0-D3(BJ)": 65.9, "r²SCAN-D4": 59.0, "LC-ωPBE-D3(BJ)": 87.7, "ωB97M-V in C-PCM": 60.9}, {"member": "OH⁻", "note": "Associative.", "ωB97M-V": 53.2, "PBE0-D3(BJ)": 59.2, "r²SCAN-D4": 53.9, "LC-ωPBE-D3(BJ)": 56.1, "ωB97M-V in C-PCM": 51.5}, {"member": "HF", "note": "Associative.", "ωB97M-V": 54.6, "PBE0-D3(BJ)": 55.5, "r²SCAN-D4": 49.2, "LC-ωPBE-D3(BJ)": 72.2, "ωB97M-V in C-PCM": 69.8}, {"member": "F⁻", "note": "Associative.", "ωB97M-V": 47.7, "PBE0-D3(BJ)": 52.6, "r²SCAN-D4": 45.1, "LC-ωPBE-D3(BJ)": 57.5, "ωB97M-V in C-PCM": 37.7}, {"member": "HF₂⁻", "note": "Associative. Its record lists a doubt.", "ωB97M-V": 60.7, "PBE0-D3(BJ)": 60.6, "r²SCAN-D4": 52.5, "LC-ωPBE-D3(BJ)": 71.0, "ωB97M-V in C-PCM": 63.8}, {"member": "H₂O₂, as an oxidant", "note": "Oxidation in several steps.", "ωB97M-V": 86.9, "PBE0-D3(BJ)": 75.9, "r²SCAN-D4": 63.7, "LC-ωPBE-D3(BJ)": 105.5, "ωB97M-V in C-PCM": 97.4}, {"member": "HO₂⁻, as an oxidant", "note": "Oxidation in several steps.", "ωB97M-V": 33.5, "PBE0-D3(BJ)": 36.7, "r²SCAN-D4": 32.2, "LC-ωPBE-D3(BJ)": 57.5, "ωB97M-V in C-PCM": 29.1}, {"member": "peracetic acid, as an oxidant", "note": "Oxidation in several steps.", "ωB97M-V": 73.6, "PBE0-D3(BJ)": 63.1, "r²SCAN-D4": 56.6, "LC-ωPBE-D3(BJ)": 93.3, "ωB97M-V in C-PCM": 90.6}], "agreement": {"margin": 4.0, "all methods": {"on_each_member's_sign": {"agree": 8, "disagree": 0}, "on_each_pair's_order": {"agree": 16, "disagree": 3, "too_close_to_tell": 9}}, "PBE0-D3(BJ) against ωB97M-V": {"on_each_member's_sign": {"agree": 8, "disagree": 0}, "on_each_pair's_order": {"agree": 22, "disagree": 0, "too_close_to_tell": 6}, "mean_difference": -0.837, "mean_absolute_difference_as_percent_of_the_mean_size": 7.7, "mean_absolute_difference_in_changes_between_members_as_percent_of_their_mean_size": 37.8}, "r²SCAN-D4 against ωB97M-V": {"on_each_member's_sign": {"agree": 8, "disagree": 0}, "on_each_pair's_order": {"agree": 23, "disagree": 0, "too_close_to_tell": 5}, "mean_difference": -8.0, "mean_absolute_difference_as_percent_of_the_mean_size": 13.7, "mean_absolute_difference_in_changes_between_members_as_percent_of_their_mean_size": 48.2}, "LC-ωPBE-D3(BJ) against ωB97M-V": {"on_each_member's_sign": {"agree": 8, "disagree": 0}, "on_each_pair's_order": {"agree": 23, "disagree": 0, "too_close_to_tell": 5}, "mean_difference": 15.6, "mean_absolute_difference_as_percent_of_the_mean_size": 26.2, "mean_absolute_difference_in_changes_between_members_as_percent_of_their_mean_size": 43.2}, "ωB97M-V in C-PCM against ωB97M-V": {"on_each_member's_sign": {"agree": 8, "disagree": 0}, "on_each_pair's_order": {"agree": 24, "disagree": 2, "too_close_to_tell": 2}, "mean_difference": 3.07, "mean_absolute_difference_as_percent_of_the_mean_size": 14.1, "mean_absolute_difference_in_changes_between_members_as_percent_of_their_mean_size": 62.1}}}, {"quantity": "the path's highest free energy above the separate reactants at 25 °C, in kJ/mol", "methods_and_checks": ["Each cluster is a free molecule, whose name gives the bond that breaks after a dash, or as atoms 1 and 2 of its SMILES, and one step's rate isn't a film's etch rate. The functionals' values are def2-TZVPD single points by PySCF 2.15.1, in SMD water unless another continuum is named, on B3LYP-D4's structures, which a learned potential proposed, and with B3LYP-D4's vibrations. Any CCSD(T) is Psi4 1.11's DLPNO, with MP2's correction to the basis limit and ωB97M-V's solvation. The separate reactants are the cluster alone, and the etchant with its waters, each at 1 mol/L but for water, which is pure. Every method's barrier is along the path whose top is the lowest found by ωB97M-V, though it may start from a minimum beside that path, and every method's highest free energy is on that same path, which needn't be the lowest by the other methods. These calculations missed their check against measurements. ωB97M-V's barriers are 13 kJ/mol (17%) off on average for molecules in water, and order 49 of 53 clearly different pairs rightly, but its differences are about as far off as the measured ones are large. Against films' etch rates it's 27 kJ/mol (30%) off for Si, Ge and their compounds, and 44 (54%) too low for metals' oxides. It orders only 24 of 35 clear pairs of films rightly, and wrongly makes nitride faster than silica in dilute HF, and Ge slower than Si in H₂O₂.", {"for": ["OH⁻"], "about": "Water's own path also runs in such a bath, so a barrier above water's doesn't mean that this etchant slows the step."}, {"for": ["H₂O₂, as an oxidant", "HO₂⁻, as an oxidant", "peracetic acid, as an oxidant"], "about": "In our oxidations by peroxides, ωB97M-V is on average 14 kJ/mol (about 12% of the barrier) above CCSD(T) at 100 highest saddles whose O–O is over 1.7 Å, by up to 49, but on average level with it at 292 shorter ones. So a barrier with a long O–O is probably too high, and its choice between two mechanisms with unlike O–O lengths is unreliable."}, {"for": ["H₂O₂, as an oxidant", "HO₂⁻, as an oxidant", "peracetic acid, as an oxidant"], "about": "The products' complex is the lowest oxidised form that was found, which may lie further steps beyond the last saddle."}], "members": [{"member": "water", "ωB97M-V": 66.0, "PBE0-D3(BJ)": 65.9, "r²SCAN-D4": 59.0, "LC-ωPBE-D3(BJ)": 87.7, "ωB97M-V in C-PCM": 60.9}, {"member": "OH⁻", "ωB97M-V": 41.2, "PBE0-D3(BJ)": 45.3, "r²SCAN-D4": 38.0, "LC-ωPBE-D3(BJ)": 48.1, "ωB97M-V in C-PCM": 39.3}, {"member": "HF", "ωB97M-V": 54.6, "PBE0-D3(BJ)": 55.5, "r²SCAN-D4": 49.2, "LC-ωPBE-D3(BJ)": 72.2, "ωB97M-V in C-PCM": 69.8}, {"member": "F⁻", "ωB97M-V": 47.7, "PBE0-D3(BJ)": 52.6, "r²SCAN-D4": 45.1, "LC-ωPBE-D3(BJ)": 57.5, "ωB97M-V in C-PCM": 37.7}, {"member": "HF₂⁻", "ωB97M-V": 60.7, "PBE0-D3(BJ)": 60.6, "r²SCAN-D4": 52.5, "LC-ωPBE-D3(BJ)": 71.0, "ωB97M-V in C-PCM": 63.8}, {"member": "H₂O₂, as an oxidant", "ωB97M-V": 86.9, "PBE0-D3(BJ)": 75.9, "r²SCAN-D4": 63.7, "LC-ωPBE-D3(BJ)": 105.5, "ωB97M-V in C-PCM": 97.4}, {"member": "HO₂⁻, as an oxidant", "ωB97M-V": 33.5, "PBE0-D3(BJ)": 36.7, "r²SCAN-D4": 31.1, "LC-ωPBE-D3(BJ)": 57.5, "ωB97M-V in C-PCM": 28.1}, {"member": "peracetic acid, as an oxidant", "ωB97M-V": 73.6, "PBE0-D3(BJ)": 63.1, "r²SCAN-D4": 56.6, "LC-ωPBE-D3(BJ)": 93.3, "ωB97M-V in C-PCM": 90.6}], "agreement": {"margin": 4.0, "all methods": {"on_each_member's_sign": {"agree": 8, "disagree": 0}, "on_each_pair's_order": {"agree": 19, "disagree": 3, "too_close_to_tell": 6}}, "PBE0-D3(BJ) against ωB97M-V": {"on_each_member's_sign": {"agree": 8, "disagree": 0}, "on_each_pair's_order": {"agree": 25, "disagree": 0, "too_close_to_tell": 3}, "mean_difference": -1.07, "mean_absolute_difference_as_percent_of_the_mean_size": 7.5, "mean_absolute_difference_in_changes_between_members_as_percent_of_their_mean_size": 32.7}, "r²SCAN-D4 against ωB97M-V": {"on_each_member's_sign": {"agree": 8, "disagree": 0}, "on_each_pair's_order": {"agree": 26, "disagree": 0, "too_close_to_tell": 2}, "mean_difference": -8.62, "mean_absolute_difference_as_percent_of_the_mean_size": 14.9, "mean_absolute_difference_in_changes_between_members_as_percent_of_their_mean_size": 39.2}, "LC-ωPBE-D3(BJ) against ωB97M-V": {"on_each_member's_sign": {"agree": 8, "disagree": 0}, "on_each_pair's_order": {"agree": 25, "disagree": 1, "too_close_to_tell": 2}, "mean_difference": 16.1, "mean_absolute_difference_as_percent_of_the_mean_size": 27.7, "mean_absolute_difference_in_changes_between_members_as_percent_of_their_mean_size": 34.9}, "ωB97M-V in C-PCM against ωB97M-V": {"on_each_member's_sign": {"agree": 8, "disagree": 0}, "on_each_pair's_order": {"agree": 24, "disagree": 2, "too_close_to_tell": 2}, "mean_difference": 2.92, "mean_absolute_difference_as_percent_of_the_mean_size": 14.7, "mean_absolute_difference_in_changes_between_members_as_percent_of_their_mean_size": 57.6}}}, {"quantity": "the free energy of the whole reaction with the neutral reagent, between separate molecules with no explicit water at 25 °C, in kJ/mol", "methods_and_checks": ["Each cluster is a free molecule, whose name gives the bond that breaks after a dash, or as atoms 1 and 2 of its SMILES, and one step's rate isn't a film's etch rate. The functionals' values are def2-TZVPD single points by PySCF 2.15.1, in SMD water unless another continuum is named, on B3LYP-D4's structures, which a learned potential proposed, and with B3LYP-D4's vibrations. Any CCSD(T) is Psi4 1.11's DLPNO, with MP2's correction to the basis limit and ωB97M-V's solvation. The separate reactants are the cluster alone, and the etchant with its waters, each at 1 mol/L but for water, which is pure.", "Against eight measured equilibria, ωB97M-V's net reactions are 28 kJ/mol (109%) too favourable for the four in which HF replaces a borate's OH, and 6 (47%) off on average for the rest.", {"for": ["HF"], "about": "Against the NBS tables (Wagman et al., J. Phys. Chem. Ref. Data 11, Suppl. 2, 1982), ωB97M-V in SMD hydrates a lone HF 14 kJ/mol (43%) too weakly, and a water 4 kJ/mol (16%) too strongly, which by itself makes the side with HF too high."}], "members": [{"member": "water", "ωB97M-V": -88.9, "PBE0-D3(BJ)": -70.8, "r²SCAN-D4": -84.4, "LC-ωPBE-D3(BJ)": -77.0, "CCSD(T)": -84.1, "ωB97M-V in C-PCM": -93.9}, {"member": "HF", "ωB97M-V": -122.7, "PBE0-D3(BJ)": -102.9, "r²SCAN-D4": -119.7, "LC-ωPBE-D3(BJ)": -109.8, "CCSD(T)": -118.2, "ωB97M-V in C-PCM": -125.3}, {"member": "H₂O₂, as an oxidant", "ωB97M-V": -440.3, "PBE0-D3(BJ)": -417.8, "r²SCAN-D4": -431.0, "LC-ωPBE-D3(BJ)": -431.6, "ωB97M-V in C-PCM": -436.7}, {"member": "peracetic acid, as an oxidant", "ωB97M-V": -443.7, "PBE0-D3(BJ)": -418.8, "r²SCAN-D4": -424.9, "LC-ωPBE-D3(BJ)": -436.0, "ωB97M-V in C-PCM": -438.1}], "agreement": {"margin": 4.0, "all methods": {"on_each_member's_sign": {"agree": 4, "disagree": 0}, "on_each_pair's_order": {"agree": 5, "disagree": 1}}, "PBE0-D3(BJ) against ωB97M-V": {"on_each_member's_sign": {"agree": 4, "disagree": 0}, "on_each_pair's_order": {"agree": 5, "disagree": 0, "too_close_to_tell": 1}, "mean_difference": 21.3, "mean_absolute_difference_as_percent_of_the_mean_size": 7.8, "mean_absolute_difference_in_changes_between_members_as_percent_of_their_mean_size": 1.7}, "r²SCAN-D4 against ωB97M-V": {"on_each_member's_sign": {"agree": 4, "disagree": 0}, "on_each_pair's_order": {"agree": 5, "disagree": 0, "too_close_to_tell": 1}, "mean_difference": 8.9, "mean_absolute_difference_as_percent_of_the_mean_size": 3.2, "mean_absolute_difference_in_changes_between_members_as_percent_of_their_mean_size": 3.8}, "LC-ωPBE-D3(BJ) against ωB97M-V": {"on_each_member's_sign": {"agree": 4, "disagree": 0}, "on_each_pair's_order": {"agree": 5, "disagree": 0, "too_close_to_tell": 1}, "mean_difference": 10.3, "mean_absolute_difference_as_percent_of_the_mean_size": 3.8, "mean_absolute_difference_in_changes_between_members_as_percent_of_their_mean_size": 1.4}, "ωB97M-V in C-PCM against ωB97M-V": {"on_each_member's_sign": {"agree": 4, "disagree": 0}, "on_each_pair's_order": {"agree": 5, "disagree": 0, "too_close_to_tell": 1}, "mean_difference": 0.4, "mean_absolute_difference_as_percent_of_the_mean_size": 1.5, "mean_absolute_difference_in_changes_between_members_as_percent_of_their_mean_size": 2.7}, "CCSD(T) against ωB97M-V": {"on_each_member's_sign": {"agree": 2, "disagree": 0}, "on_each_pair's_order": {"agree": 1, "disagree": 0}, "mean_difference": 4.65, "mean_absolute_difference_as_percent_of_the_mean_size": 4.4, "mean_absolute_difference_in_changes_between_members_as_percent_of_their_mean_size": 0.9}}}]}